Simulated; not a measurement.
{"formula": "Sc2Co3Ga", "space_group": "R-3m", "property": "magnetic moments under pressure", "method": {"name": "r²SCAN, from cells of slightly less and more volume with the shape and atoms relaxed, at 0 K", "program": "dft", "known_error": "In our tests of r²SCAN on three strongly magnetic metals, the net moment's fall with pressure was within 12% of the measured one in two of them, but three times too small in YFe₂, and in 29 crystals whose d ln m/d ln V was 1 or more, another meta-GGA found no magnetic order in half, and typically differed by a factor of two in the rest."}, "notes": ["The remaining notes are on the crystal's structure and ground state.", "r²SCAN puts the magnetic metals Cr, Fe and Co too low in energy beside many of their compounds, so one that has been made can seem unstable, most of all where that element is among its competing phases.", "r²SCAN can give a metal moments that are too large, or that the real one lacks, and can choose the wrong order."], "caution": "The crystal's structure or ground state is in some doubt; see the notes after the results.", "values": {"log_moment_slope_with_log_volume": 1.3, "hydrostatic_bulk_modulus_GPa": 122}, "structure": {"cell": {"a": 4.917, "c": 12.524}, "sites": [["Sc", "6c", 0, 0, 0.3822], ["Co", "9d", 0.5, 0, 0.5], ["Ga", "3a", 0, 0, 0]], "relaxed_in": "r²SCAN", "starting_structure": "a calculated one from the Alexandria database"}, "ground_state": {"method": "r²SCAN", "program": "dft", "energy_above_hull_meV_per_atom": 22, "magnetic_order": "ferromagnetic", "kind_of_order_is_decided_in_this_method": false}, "notes_on_the_results": {"notes": ["With 2% less and more volume (steps of 0.02 in ln V), and the shape and atoms relaxed, in the same magnetic order, the pressure changes by +2.57 and −2.33 GPa, which is a bulk modulus of 122 GPa. Each 1% of volume changes a by 0.28% and c by 0.43%.", "The integral of the spin density's size, which is 1.06 μB per atom, changes by −2.60% when squeezed and by +2.62% when stretched, so d ln m/d ln V is 1.30. The net moment changes by −0.054 and +0.058 μB per formula unit.", "The remaining notes are on the crystal's structure and ground state.", "The crystal lies 22 meV per atom above another structure of this formula, one from OQMD in space group P6_3/mmc.", "The magnetic order is undecided, since the lowest states are too close to rank with confidence."]}, "run_times": {"this_property": ["r²SCAN relaxation in a fixed cell, 5 runs (6 atoms, 1,024 k-points, spin-polarised): from 7 s (1 step) to 17 s (3 steps) on 16 vCPUs, summing to 60 s."]}}